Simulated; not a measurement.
{"formula": "Ag2ZnFeF7", "space_group": "Imma", "property": "surface energy and band edges", "of": {"face": "(0 1 1)", "terminations": ["F, with F at 0.27 Å and Ag3Zn at 1.08 Å beneath it as cut", "2 F, with F at 1.37 Å beneath it as cut"]}, "method": {"name": "r²SCAN+U (U = 2.5 eV on Fe) on a slab", "program": "dft"}, "notes": ["The cut parts a slightly buckled plane of atoms, and a face that ends in the whole plane can have very different values.", "The slab's two sides differ, so its energy and stress are their means, and any pair of numbers is in the order of the terminations.", "With a U, the d or f electrons at a face may have several states, and no other was sought.", "The slab is bare and stoichiometric. A learned potential (PET-OMat) chose its cut.", "The remaining notes are on the crystal's structure and ground state.", "In our tests on five chlorides and bromides, the gap in r²SCAN with a U was up to 1.5 eV too narrow. We have tested no fluoride, whose gap may be several eV too narrow.", "r²SCAN+U can choose the wrong magnetic order, or give one to a crystal that really has none."], "caution": "Some of these results are doubtful; see the notes after them.", "structure": {"cell": {"a": 7.467, "b": 10.398, "c": 7.572}, "sites": [["Ag", "4a", 0, 0, 0], ["Ag", "4c", 0.25, 0.25, 0.25], ["Zn", "4b", 0, 0, 0.5], ["Fe", "4d", 0.25, 0.25, 0.75], ["F", "4e", 0, 0.25, 0.8297], ["F", "8h", 0, 0.0965, 0.2723], ["F", "16j", 0.2012, 0.1205, 0.5759]], "relaxed_in": "r²SCAN+U (U = 2.5 eV on Fe)", "starting_structure": "a guess, made by putting other elements into another crystal's structure, and relaxing or resizing it with learned potentials", "slab": {"atoms": 66, "thickness_A": 18.4, "surface_cell": {"a": 7.44, "b": 7.44, "gamma": 119.7}}}, "values": {"mean_surface_energy_J_per_m2": null, "ionisation_energy_eV": null, "electron_affinity_eV": null}, "ground_state": {"method": "r²SCAN+U", "program": "dft", "energy_above_hull_meV_per_atom": 9, "magnetic_order": "antiferromagnetic"}, "notes_on_the_results": {"notes": ["As cut, the slab seems to have an electric field inside, from a polar cut or from charge that passes between its sides, and it wasn't relaxed. Another termination of this face needn't have one. Such a field tilts a slab's levels, and makes its energy depend on its thickness. So its figures are unreliable, and none is given as a value.", "The cut breaks 6.2 Ag–F (2.29 to 2.62 Å) and 6.2 Zn–F (2.00 to 2.04 Å) bonds per nm², besides 10.4 Ag–F (2.83 to 2.90 Å) contacts, for the two new faces together."], "on_the_method": {"known_error": "None applies, since it gives no value."}}, "run_times": {"this_property": ["The learned potential PET-OMat, first guess at the structure, which DFT may not use (22 atoms): 10 s on 4 vCPUs (AMD EPYC).", "The learned potential PET-OMat, screening and relaxations of candidate slabs, 5 runs: from 1.9 min (at most 96 atoms, 1 face) to 6.5 min (at most 96 atoms, 11 faces) on 16 vCPUs, summing to 18 min.", "r²SCAN+U relaxation in a fixed cell, 6 runs (spin-polarised, cell with vacuum): from 1.7 min (44 atoms, 9 k-points, 7 steps) to 15 min (132 atoms, 6 k-points, 7 steps) on 16 vCPUs, summing to 32 min.", "r²SCAN+U single point, 26 runs (spin-polarised): from 6 s (22 atoms, 45 k-points) to 19 min (66 atoms, 64 k-points, cell with vacuum) on 16 vCPUs, summing to 1.8 h.", "r²SCAN+U single point, 2 runs (22 atoms, 36 k-points, spin-polarised): 55 to 59 s each on 4 vCPUs (Intel Xeon).", "r²SCAN+U single point (132 atoms, 40 k-points, spin-polarised, cell with vacuum): 36 min on 32 vCPUs (Intel Xeon).", "r²SCAN+U single point with band energies, 3 runs (spin-polarised, cell with vacuum): from 3.1 min (66 atoms, 9 k-points, bands at 13 k-points) to 15 min (132 atoms, 6 k-points, bands at 17 k-points) on 16 vCPUs (Intel Xeon), summing to 24 min.", "r²SCAN+U single point with band energies (22 atoms, 3×3×3 k-mesh, bands at 1 k-point, spin-polarised): 35 s on 4 vCPUs (Intel Xeon).", "HSE06 single point with band energies (22 atoms, 3×3×3 k-mesh, bands at 4 k-points, spin-polarised): 32 s on 16 vCPUs (AMD EPYC).", "HSE06 single point, 3 runs (spin-polarised, cell with vacuum): from 72 s to 2.4 min (both of those: 44 atoms, 4 k-points) on 16 vCPUs, summing to 5.9 min.", "Together these used 70 vCPU-hours.", "These runs were for 7 cuts of its faces together."]}}